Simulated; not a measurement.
{"formula": "CuZn2GaSe4", "space_group": "I-42m", "property": "point defect", "of": {"defect": "Fe on Zn's site"}, "method": {"name": "HSE06 supercell at one k-point, with the atoms held where r²SCAN left them after a search in PBEsol, and corrected for its size", "program": "VASP 6.6.1, with our DFT code for the band gap and the permittivities, and pydefect 0.10.1 for the correction", "known_error": "Twelve levels of V to Ni in five semiconductors, none an oxide or halide, lay 0.2 eV too near the valence band on average and up to 0.75."}, "notes": ["Charges from +2 to −2 were calculated, in a supercell of 48 atoms whose images lie 10.5 Å apart. There, at one mean-value k-point, away from Γ, VASP relaxed 24 defect structures with PBEsol, and then, with r²SCAN, the best at each charge that the defect held. A relaxation stops, often at its first step in the second functional, once it is predicted to gain under 4 meV more in the first or 8 meV in the second, and that gain is counted. One that runs out of steps may have up to 50 meV left. The size correction (after Kumagai and Oba) uses a static permittivity of 10.3 to 10.5 by axis.", "VASP then ran HSE06 on four of the defect's structures and on the perfect cell, with the atoms held. Those are the states that were stable in r²SCAN or might become so, with any other spin that lay lowest in PBEsol but that neither of the two could hold, and the hybrid hasn't tested any other charge. The valence-band top is the perfect cell's highest level, moved by r²SCAN's step from its k-point to the true top, and the gap of 1.8 eV is HSE06's by our DFT code.", "Where Fe has a partly filled d or f shell, its levels are less sure, since its structures and spins come from semilocal functionals, and a hybrid too can misplace such a shell.", "An electron that might trap itself beside it wasn't sought. Only the nearest neighbours are listed, so longer bonds may be left out.", "The remaining notes are on the crystal's structure and ground state.", "r²SCAN puts Cu's and Ag's filled d levels too high, so such a compound's gap is typically 0.6 to 1.1 eV too narrow, and can close."], "structure": {"cell": {"a": 5.641, "c": 11.197}, "sites": [["Cu", "2a", 0, 0, 0], ["Zn", "4d", 0, 0.5, 0.25], ["Ga", "2b", 0, 0, 0.5], ["Se", "8i", 0.2492, 0.2492, 0.1226]], "relaxed_in": "r²SCAN", "starting_structure": "a calculated one from the Materials Project"}, "values": {"host_band_gap_eV": 1.8, "stable_charges": [0], "transition_levels": []}, "ground_state": {"method": "r²SCAN", "program": "our DFT code", "energy_above_hull_meV_per_atom": 4, "magnetic_order": "none"}, "notes_on_the_results": {"notes": ["The defect is neutral at every Fermi level, with no level found in the gap. No positive state was found to be stable in the gap (though the crossing (+1/0) lies only 0.07 eV inside the valence band). No negative state was found to be stable in the gap (though the crossing (0/−1) lies only 0.34 eV inside the conduction band).", "Counting from the valence-band top, the study from r²SCAN's energies, in the same gap, has (+1/0) at 0.51 eV; (0/−1) at 1.79 eV.", "At a charge of 0, with four unpaired electrons and 95% of the atoms' spin on one Fe, it has 4 Se at 2.46 Å, where Zn had 4 Se at 2.45 Å.", "In HSE06 some of the charge is in a band at a charge of +2, so that state is left out."]}, "run_times": {"this_property": ["Our DFT code, r²SCAN single point (8 atoms, 75 k-points): 8 s on 4 vCPUs (Intel Xeon 6975P-C).", "Our DFT code, HSE06 single point (8 atoms, 75 k-points): 33 s on 16 vCPUs (AMD EPYC).", "Our DFT code, r²SCAN single point with band energies (8 atoms, 5×5×5 k-mesh, bands at 4 k-points): 11 s on 4 vCPUs (AMD EPYC).", "Our DFT code, r²SCAN DFPT Γ-point phonons, permittivity and Born charges with their ground state (8 atoms, 147 k-points, 8×8×8 k-mesh for the density and further k-points of its own for the field's response): 67 s on 16 vCPUs (AMD EPYC).", "pydefect, finite-size charge corrections, 27 runs: 2 to 3 s each on 4 vCPUs (AMD EPYC), summing to 62 s.", "Its runs, timed or not, include those on the perfect crystal, and the semilocal search for the defect's structures."]}}